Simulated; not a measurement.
{"formula": "Ca2Ni2Ga3", "space_group": "C2/m", "property": "plasma frequency and Fermi velocity", "method": {"name": "r²SCAN", "program": "The DFT code and BoltzTraP2 26.3.1", "known_error": "In our tests on 28 metals, its plasma frequencies missed the measured ones by 13% in the median and were mostly too high, most of all in the magnets Fe and FeSn, at 1.7 and 2.6 times the measured."}, "notes": ["BoltzTraP2 interpolated the bands from 1224 irreducible k-points. The sums over the Fermi surface are at 300 K, without spin–orbit coupling. The plasma frequency is Drude's, unscreened. All electrons are taken to have one mean free path λ, which isn't calculated. Correlations that make electrons heavier are left out."], "structure": {"cell": {"a": 10.37, "b": 3.977, "c": 7.11, "beta": 119.64}, "sites": [["Ca", "4i", 0.3606, 0, 0.2344], ["Ni", "4i", 0.3797, 0, 0.8017], ["Ga", "2a", 0, 0, 0], ["Ga", "4i", 0.1525, 0, 0.4425]], "relaxed_in": "r²SCAN", "starting_structure": "a calculated one from the Alexandria database"}, "values": {"plasma_frequency_eV": 3.99, "rms_fermi_velocity_1e5_m_per_s": 5.42, "resistivity_times_mean_free_path_1e-16_ohm_m2": 18.1, "lowest_plasma_frequency_eV": 3.19, "highest_plasma_frequency_eV": 4.63, "resistivity_times_mean_free_path_along_best_axis_1e-16_ohm_m2": 15.2, "resistivity_times_mean_free_path_along_worst_axis_1e-16_ohm_m2": 25.4}, "ground_state": {"method": "r²SCAN", "program": "dft", "energy_above_hull_meV_per_atom": 33, "magnetic_order": "none"}, "notes_on_the_results": {"notes": ["The plasma frequency is 4.63 eV along b, 4.01 at 16° from the normal to the ab plane and 3.19 at 16° from a, with a root mean square of 3.99. On their own k-mesh, these sums have 0.38 states per eV and atom at the Fermi level.", "The resistivity times λ is 15.2 × 10⁻¹⁶ Ω m² along b, 16.4 at 19° from the normal to the ab plane and 25.4 at 19° from a, with a harmonic mean of 18.1."]}, "run_times": {"this_property": ["r²SCAN single point with band energies, 5 runs (7 atoms, 400 k-points): from 10 s (bands at 176 k-points) to 19 s (bands at 1,224 k-points) on 16 vCPUs (AMD EPYC), summing to 61 s.", "BoltzTraP2, band interpolation and Boltzmann transport, 3 runs (7 atoms, 5 bands): from 5 s (176 irreducible k-points) to 9 s (1,224 irreducible k-points) on 4 vCPUs (AMD EPYC), summing to 20 s.", "Together these used 18 vCPU-minutes."]}}